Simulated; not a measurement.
{"formula": "YPd3S4", "space_group": "Pm-3n", "property": "surface energy and work function", "of": {"face": "(1 1 1)", "terminations": ["Pd3S4, with Y at 0.96 Å beneath it as cut", "Y, with Pd3S4 at 0.96 Å beneath it as cut"]}, "method": {"name": "r²SCAN on a slab", "program": "dft", "known_error": "In our r²SCAN tests, work functions were 0.2 eV too low on average and up to 0.7 (37 faces of 16 crystals), and five elements' mean surface energies within 21% of measurement; compounds' are untested."}, "notes": ["The surface stress is rough: in our test on one face of a metal, it went from 0.8 to 1.9 N/m with the mesh and the thickness.", "The cut breaks 7.8 Pd–S (2.36 Å) and 7.8 Y–S (2.89 Å) bonds per nm², for the two new faces together.", "The slab's two sides differ, so its energy and stress are their means, and any pair of numbers is in the order of the terminations.", "The slab is bare and stoichiometric. A learned potential (PET-OMat) chose its cut and starting positions, from which r²SCAN relaxed it, with its middle held. A reconstruction may have been missed, and no other thickness was tried."], "values": {"mean_surface_energy_J_per_m2": 0.86, "work_function_eV": [5.25, 4.11], "mean_tensile_surface_stress_averaged_over_directions_N_per_m": 1.2, "outer_atoms_move_out_from_slab_middle_A": [{"S": -0.04, "Pd": -0.28}, {"Y": -0.57}]}, "structure": {"cell": {"a": 6.672}, "sites": [["Y", "2a", 0, 0, 0], ["Pd", "6c", 0.25, 0, 0.5], ["S", "8e", 0.25, 0.25, 0.25]], "relaxed_in": "r²SCAN", "starting_structure": "a calculated one from the Materials Project", "slab": {"atoms": 48, "thickness_A": 11.6, "surface_cell": {"a": 9.44, "b": 9.44, "gamma": 60.0}}}, "ground_state": {"method": "r²SCAN", "program": "dft", "energy_above_hull_meV_per_atom": 4, "magnetic_order": "none"}, "notes_on_the_results": {"notes": ["Another cut of this face gives 0.84 J/m²."]}, "run_times": {"this_property": ["The learned potential PET-OMat, first guess at the structure, which DFT may not use (16 atoms): 8 s on 4 vCPUs (Intel Xeon).", "The learned potential PET-OMat, screening and relaxations of candidate slabs, 4 runs (at most 112 atoms): from 97 s (1 face) to 5.7 min (7 faces) on 16 vCPUs, summing to 12 min.", "r²SCAN relaxation in a fixed cell, 6 runs (cell with vacuum): from 44 s (48 atoms, 16 k-points, 5 steps) to 5.2 min (96 atoms, 12 k-points, 5 steps) on 16 vCPUs (Intel Xeon), summing to 18 min.", "r²SCAN single point, 8 runs: from 21 s (16 atoms, 756 k-points) to 3.5 min (64 atoms, 45 k-points, cell with vacuum) on 16 vCPUs, summing to 16 min.", "r²SCAN single point, 2 runs: 3.2 min (16 atoms, 612 k-points) and 8.4 min (32 atoms, 408 k-points) on 4 vCPUs (Intel Xeon).", "Together these used 13 vCPU-hours.", "These runs were for 6 cuts of its faces together."]}}